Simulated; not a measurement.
{"formula": "HfTa5Nb4", "space_group": "P4/mmm", "property": "optical response and colour of a metal", "method": {"name": "r²SCAN", "program": "dft", "known_error": "In our tests on 21 metals, its reflectance near 633 nm missed the measured one by 4 percentage points in the median, but by 19 to 28 in copper, TiN and AuAl₂, and in an earlier test by 38 in VN."}, "notes": ["The spectrum is that of independent particles, without local fields or spin–orbit coupling. The free electrons' damping isn't calculated, but taken as 0.1 eV. The transitions between bands are smeared by 0.1 eV, and their lifetimes, which would smooth peaks and dips, are left out.", "A reflectance is a flat surface's at normal incidence, and the colour is that of its mirror reflection in daylight. They and ε are means over polarisations. The film is free-standing and has that mean ε, and the sunlight is AM1.5G. The sphere is far smaller than the wavelength, and a value for a range is a mean over photon energy. The dip is the lowest clear local minimum from 390 to 750 nm, and its place is only rough.", "The lowest plasmon is taken as the first energy at which ε₁ rises through zero with an ε₂ under 2, or under 5 if that zero is sharp. The strongest peak of energy loss can lie far higher. Over 8 eV ε₁ often grazes zero, so the plasmon can be many eV wide, and another zero could have counted. Its energy hasn't been tested against measurement."], "structure": {"cell": {"a": 3.316, "c": 16.783}, "sites": [["Hf", "1a", 0, 0, 0], ["Ta", "1d", 0.5, 0.5, 0.5], ["Ta", "2h", 0.5, 0.5, 0.1126], ["Ta", "2h", 0.5, 0.5, 0.303], ["Nb", "2g", 0, 0, 0.2049], ["Nb", "2g", 0, 0, 0.4022]], "relaxed_in": "r²SCAN", "starting_structure": "a calculated one from the Alexandria database"}, "values": {"unscreened_plasma_energy_of_free_electrons_eV": 6.56, "least_unscreened_plasma_energy_over_polarisations_eV": 4.45, "polarisation_of_plasmon_and_onset": "across c", "lowest_plasmon_eV": 13.59, "interband_onset_eV": null, "reflectance_percent": {"450 nm": 46, "550 nm": 43, "633 nm": 55, "650 nm": 59}, "permittivity_at_633_nm": {"ε1": -4.9, "ε2": 10}, "dip_in_reflectance": {"wavelength_nm": 540, "reflectance_percent": 43}, "interband_ε2": {"0.5 eV": 117, "0.75 eV": 48, "1 eV": 22, "1.25 eV": 15, "1.5 eV": 11, "2 eV": 9.8, "3 eV": 16, "5 eV": 20}, "plasmonic_quality_−ε1/ε2_at_633_nm": 0.47, "colour_CIELAB": {"L*": 73, "a*": 7, "b*": -1, "C*": 7}, "sunlight_absorbed_by_an_opaque_piece_percent": 32, "daylight_through_a_10_nm_film_percent": 36, "width_of_hyperbolic_range_eV": 0.0, "absorption_of_a_small_sphere_in_water_um2_per_um3": {"400 to 700 nm": 17, "700 to 1350 nm": 3.7}, "mean_interband_ε2_from_800_to_2500_nm": 35}, "ground_state": {"method": "r²SCAN", "program": "dft", "energy_above_hull_meV_per_atom": 42, "magnetic_order": "none"}, "notes_on_the_results": {"notes": ["The free electrons' plasma energy is 6.56 eV (7.4 across c and 4.5 along c). The plasmon is given for light polarised across c, where the crystal conducts best. That polarisation's ε₁ first rises through zero at 2.19 eV, but with an ε₂ of 11 that is too damped to count as a plasmon. The lowest zero that is sharp, or has little loss, is the plasmon at 13.59 eV.", "Up to 8 eV, the mean ε₂ of the transitions between bands has local peaks of 16 at 3.1 eV and 20 at 5.1 eV. For light polarised across c, the ε₂ of the transitions between bands is already over 1 at 0.3 eV, the lowest energy that is looked at, so no onset is given. A clear window, in which it stays under 1 just above the plasmon, is looked for only where the plasmon lies under 5 eV.", "At 633 nm, depending on the polarisation, it reflects 54% across c and 57% along c, a contrast of 2 points by the unrounded values.", "Between 0.5 and 5 eV, a small sphere of it in water absorbs with its most prominent peak at 2.04 eV, where its cross-section for each volume is 21 μm² per μm³ and ε is −3.0 + 9.5i. By 5 eV that cross-section has risen further, to 26. The sphere's plasmon needs ε₁ near −3.5 and a small ε₂."]}, "run_times": {"this_property": ["r²SCAN single point with independent-particle optics (10 atoms, 324 k-points, 162-point k-mesh for the optics, 181 bands, k·p interpolation between the k-points): 2.2 min on 4 vCPUs (AMD EPYC)."]}}